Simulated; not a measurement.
{"property": "formation energy and charge levels of a defect in a 2D semiconductor or insulator", "host": "monolayer MoSe₂ (2H)", "formula": "MoSe2", "defect": "the atoms of CN on a site of Se", "symbol": "CN_Se", "series": ["Groups on a site of Se, in monolayer MoSe₂, with what is put in changing", "Monolayers with CN on the site of an anion, with the host changing"], "method": "Plane-wave PAW DFT in our DFT code, on a free-standing monolayer that repeats only in its plane, with no symmetry and no vibrations. r²SCAN+rVV10 made 108 rough relaxations in a cell of 48 sites at one k-point, from different sites, remade bonds, random moves and net spins, and from the lowest neutral shapes among 120 relaxations in the learned potential PET-MAD and in another. r²SCAN+rVV10 relaxed the lowest few at each charge in the main cell of 108 sites at Γ, and HSE06, which has no dispersion here, relaxed the lowest few of those, and each charge's shape at the next. r²SCAN+rVV10 also tried HSE06's lowest. rev-vdW-DF2 relaxed only r²SCAN+rVV10's lowest, or failing that HSE06's. Each of these three functionals has its own lattice, which is held. Forces were brought under 0.025 eV/Å. The charges from −2 to +2 were tried. The screened hybrid is a single point on HSE06's structure. It is r²SCAN with a share of exact exchange that follows the sheet's calculated screening, from 6% at short range to 100% at long range. Spin–orbit coupling is only in the values that name it, which are single points with any moment along the normal. Each listed charge's lowest state in the main cell was tested by our DFT code's search for lower electronic states. A charged cell is corrected to a lone defect by our own form of the dielectric-slab correction (after Komsa and others, Phys. Rev. X 4, 031044), with r²SCAN+rVV10's static polarisabilities and the far atoms' potentials.", "lab_check_and_known_error": "This kind missed its lab check for levels, sites and ionisation energies, and passed it for the type of doping. The levels were measured by tunnelling in Mo and W dichalcogenides on substrates, while these sheets are free, and are themselves uncertain by 0.1 to 0.35 eV. With spin–orbit shifts added, HSE06's one-electron levels missed 21 measured depths by 0.30 eV on average (14% of the gap, against a mark of 10%), mostly by being shallower, and ordered 87% of clearly different pairs rightly. Its charge transition levels missed 12 by 0.29 eV (15%), the screened hybrid's by 0.27 (14%), and both ordered only 55% rightly. HSE06 had the measured type of doping in 24 of 26 cases, and the site, shape or spin in 10 of 14, some of them measured on thicker crystals, and two hosts' ionisation energies missed by 3% on average. Before doubtful measurements were set aside those were 25 of 29, 10 of 15 and, for three hosts, 6%. No formation energy was checked against a measurement. In r²SCAN+rVV10, and mostly in Mo and W dichalcogenides, a cell about twice as large moved formation energies and levels by 0.02 eV on average (under 1% of the mean energy or gap), though a shallow carrier's can move by 0.2. In that functional VASP repeated 49 formation energies to 0.02 eV on average (0.7% of their mean size), and 99 levels to under 0.01 eV (0.3% of the gap). In 59 cases from across this kind, a search with three times the starts found an HSE06 state that was over 0.1 eV lower (4% of a typical gap) at 10 of 195 charges, by up to 0.85 eV, though at none in a Mo or W dichalcogenide.", "definitions": "A defect counts as named while its guests stay near their sites and no other atom leaves its own by most of a bond. Other defects of the same atoms, such as swaps, weren't searched in full. Charge transition levels are thermodynamic, between the lowest shapes and spins found at each charge, and include the weakly screened energy of charging a sheet in vacuum. Of the band gaps, only the screened hybrid's and G₀W₀'s have that energy too, so a level just beyond another method's edge (a negative depth) can be inside a free sheet's gap. The screened hybrid's depths can be a few tenths of an eV too large, as its gap is mostly wider than G₀W₀'s and lacks spin–orbit coupling. A substrate or a dielectric would narrow the gap, and make donors and acceptors shallower. A carrier spreads over the cell if its mean weight on the outer half of the atoms is over 60% of that on all. A charge that is only such a carrier isn't counted, and a method that doesn't hold a charge has no value for its levels. A defect that is positive at mid-gap acts as a donor, and one that is negative as an acceptor, while a neutral one may still be a deep trap. There two charges are given where a level lies within 0.1 eV, and a neutral defect's spread carrier counts as given up. The screening length is 2π times the in-plane polarisability. One-electron levels are Kohn–Sham eigenvalues above that method's valence band, aligned by the far atoms with no charge correction. They're among the ten bands on either side of the last filled one, less those that spread over the cell. Without spin or spin–orbit coupling each holds two electrons. HSE06's solid reservoirs have r²SCAN+rVV10's cells, which are scaled to its own minimum unless they hold layers, chains or molecules. In a limit that is rich in one of the host's elements, the monolayer sets the other's, and no further compound is considered. A method in which the monolayer is unstable against its elements has no such limits. Heights count from the bent sheet, and nearest atoms are in Å from the defect's middle, with z along the normal. Moments are Hirshfeld's. A small v is a vacancy.", "notes": ["At the charge +2, r²SCAN+rVV10 didn't hold a further hole at the defect.", "At the charge -2, HSE06 didn't hold a further electron at the defect."], "host_values": {"lattice_constants_Å": {"HSE06": [3.281], "r²SCAN+rVV10": [3.304], "rev-vdW-DF2": [3.304]}, "bonds_in_HSE06_Å": {"Mo–Se": [2.51]}, "band_gap_eV": {"HSE06": 1.98, "screened hybrid": 2.44, "r²SCAN+rVV10": 1.57, "rev-vdW-DF2": 1.49, "r²SCAN+rVV10 with spin–orbit coupling": 1.46, "G₀W₀ from r²SCAN, on HSE06's structure": 2.18}, "valence_band_from_the_vacuum_eV": {"HSE06": -5.72, "screened hybrid": -5.99, "r²SCAN+rVV10": -5.58, "rev-vdW-DF2": -5.53, "r²SCAN+rVV10 with spin–orbit coupling": -5.48}, "static_screening_length_in_r²SCAN+rVV10_Å": 49.5, "carriers_trapped_by_the_perfect_sheet": {"about": "In the same cells and methods, the sheet with no defect was searched for a pair of holes or of electrons that traps itself, from joined atoms and broken bonds, and in HSE06 for a single carrier, from a few distortions. A positive depth means that they are lower trapped than in the band, and a negative one that the state is metastable. No barrier to trapping was calculated, and none of this was checked against a measurement.", "states": [{"carriers": "an electron", "structure_in_HSE06": "No bond is made or broken. The largest moment is 0.53 μB, on Mo.", "transition": "(0/-1)", "below_the_conduction_band_eV": {"HSE06": -0.29, "screened hybrid": -0.07}}]}, "formation_energy_eV_per_formula_unit": {"HSE06": -2.31, "r²SCAN+rVV10": -2.05, "rev-vdW-DF2": -1.85}}, "formation_energy_when_neutral_eV": {"from graphite, N₂ gas and solid Se (P3_121)": {"HSE06": 3.56, "r²SCAN+rVV10": 3.22, "rev-vdW-DF2": 3.08}, "on the two limits": "They are lower bounds, since a guest's own compounds with the host's elements may form first, which can raise them by several eV.", "Mo-rich, with C from graphite and N from N₂ gas": {"HSE06": 2.41, "r²SCAN+rVV10": 2.2, "rev-vdW-DF2": 2.16}, "Se-rich, with C from graphite and N from N₂ gas": {"HSE06": 3.56, "r²SCAN+rVV10": 3.22, "rev-vdW-DF2": 3.08}}, "charge_with_the_Fermi_level_at_mid_gap": {"HSE06": "+1 or 0", "screened hybrid": "0", "r²SCAN+rVV10": "+1 or 0", "rev-vdW-DF2": "+1 or 0"}, "charges_stable_within_the_gap": {"HSE06": [1, 0, -1], "screened hybrid": [1, 0, -1]}, "charge_transition_levels": [{"transition": "(+1/0)", "from_the_vacuum_eV": {"HSE06": -4.82, "screened hybrid": -4.89, "r²SCAN+rVV10": -4.87, "rev-vdW-DF2": -4.87, "r²SCAN+rVV10 with spin–orbit coupling": -4.87}, "above_the_valence_band_eV": {"HSE06": 0.9, "screened hybrid": 1.09, "r²SCAN+rVV10": 0.71, "rev-vdW-DF2": 0.66, "r²SCAN+rVV10 with spin–orbit coupling": 0.61}, "below_the_conduction_band_eV": {"HSE06": 1.07, "screened hybrid": 1.34, "r²SCAN+rVV10": 0.86, "rev-vdW-DF2": 0.83, "r²SCAN+rVV10 with spin–orbit coupling": 0.85}}, {"transition": "(0/-1)", "from_the_vacuum_eV": {"HSE06": -4.08, "screened hybrid": -4.13, "r²SCAN+rVV10": -4.12, "rev-vdW-DF2": -4.06, "r²SCAN+rVV10 with spin–orbit coupling": -4.11}, "above_the_valence_band_eV": {"HSE06": 1.64, "screened hybrid": 1.86, "r²SCAN+rVV10": 1.46, "rev-vdW-DF2": 1.47, "r²SCAN+rVV10 with spin–orbit coupling": 1.37}, "below_the_conduction_band_eV": {"HSE06": 0.33, "screened hybrid": 0.58, "r²SCAN+rVV10": 0.11, "rev-vdW-DF2": 0.02, "r²SCAN+rVV10 with spin–orbit coupling": 0.09}}], "agreement_of_the_methods": "HSE06, r²SCAN+rVV10 and rev-vdW-DF2 agree on the sign of the formation energy from the elements, and span 0.48 eV, or 13% of the largest. HSE06, screened hybrid, r²SCAN+rVV10 and rev-vdW-DF2 agree on its charge at mid-gap, though a level lies close to there. From the vacuum, the 4 functionals' (+1/0) levels span 0.07 eV, or 4% of HSE06's gap. From the vacuum, the 4 functionals' (0/-1) levels span 0.07 eV, or 4% of HSE06's gap.", "states": [{"charge": 1, "method": "HSE06", "net_spin_μB": 0, "structure": "One C lies 0.52 Å inwards and 0.45 Å sideways from a site of Se, with 1 N at 1.20 Å and 3 Mo at 1.97 and 2.39 (×2) Å. One N lies 0.06 Å outwards and 0.60 Å sideways from a site of Se, with 1 C at 1.20 Å and 2 Mo at 2.33 Å.", "Bader_charges_e": ["C +0.45", "N -1.35"], "one_electron_levels_in_the_gap_eV": {"HSE06": [], "r²SCAN+rVV10 with spin–orbit coupling": ["1.45 (×2): empty"]}, "charge_correction_eV": 0.71, "nearest_atoms": ["C 0.45 0.26 1.14", "N -0.45 -0.26 1.72", "Mo 1.80 1.04 -0.08", "Mo -1.57 0.93 0.06", "Mo 0.02 -1.83 0.06", "Se 0.05 0.03 -1.65", "Se -3.27 0.02 1.67", "Se -1.62 -2.85 1.67", "Se 3.38 0.06 1.63", "Se 1.74 2.89 1.63", "Se -1.55 2.85 1.68", "Se 1.70 -2.77 1.68", "Mo -3.23 -1.87 0.01", "Mo 3.34 -1.84 0.00", "Mo 0.08 3.81 0.00"]}, {"charge": 0, "method": "HSE06", "net_spin_μB": 1, "structure": "One C lies 0.46 Å inwards and 0.15 Å sideways from a site of Se, with 1 N at 1.22 Å and 3 Mo at 2.19 (×2) and 2.28 Å. One N lies 0.50 Å outwards and 0.59 Å sideways from a site of Se, with 1 C at 1.22 Å and 1 Mo at 2.43 Å.", "largest_moments_μB": ["N 0.38", "Mo 0.35", "Mo 0.35", "Mo -0.10"], "Bader_charges_e": ["C +0.25", "N -1.14"], "one_electron_levels_in_the_gap_eV": {"HSE06": ["0.34: up, filled, 47% on Mo, 24% on Se, 20% on N, 9% on C", "1.92: down, empty, 51% on Mo, 24% on Se, 21% on N, 5% on C"], "r²SCAN+rVV10 with spin–orbit coupling": ["0.36: filled", "1.34: empty", "1.41: empty"]}, "nearest_atoms": ["C 0.32 -0.18 1.16", "N -0.32 0.18 2.12", "Mo 1.82 0.81 -0.08", "Mo 0.21 -1.98 -0.08", "Mo -1.40 0.81 0.04", "Se -3.10 -0.13 1.65", "Se -1.44 2.74 1.65", "Se 0.17 -0.10 -1.74", "Se 3.43 -0.12 1.60", "Se 1.82 -2.92 1.60", "Se 1.81 2.67 1.62", "Se -1.41 -2.91 1.62", "Mo 3.48 -2.01 -0.05"]}, {"charge": -1, "method": "HSE06", "net_spin_μB": 2, "structure": "One C lies 0.37 Å inwards from a site of Se, with 1 N at 1.21 Å and 3 Mo at 2.28 Å. One N lies 0.84 Å outwards from a site of Se, with 1 C at 1.21 Å.", "largest_moments_μB": ["N 0.65", "Mo 0.55", "Mo 0.55", "Mo 0.55", "Mo -0.13", "Mo -0.13", "Mo -0.13"], "Bader_charges_e": ["C +0.22", "N -1.10"], "one_electron_levels_in_the_gap_eV": {"HSE06": ["0.60 (×2): up, filled, 52% on Mo, 22% on Se, 19% on N, 6% on C"], "r²SCAN+rVV10 with spin–orbit coupling": ["0.67 (×2): filled"]}, "charge_correction_eV": 0.77, "nearest_atoms": ["C 0.00 0.00 1.23", "N 0.00 0.00 2.43", "Mo 0.00 -1.86 -0.09", "Mo 1.61 0.93 -0.09", "Mo -1.61 0.93 -0.09", "Se 0.00 0.00 -1.79", "Se -1.61 2.79 1.60", "Se 1.61 -2.79 1.60", "Se 3.22 0.00 1.60", "Se 1.61 2.79 1.60", "Se -3.22 0.00 1.61", "Se -1.61 -2.79 1.60"], "next_states_found": [{"higher_by_eV": {"HSE06": 0.2}, "net_spin_μB": 0, "structure": "One C lies 0.24 Å inwards and 0.24 Å sideways from a site of Se, with 1 N at 1.18 Å and 3 Mo at 2.15 and 2.50 (×2) Å. One N lies 0.89 Å outwards and 0.14 Å sideways from a site of Se, with 1 C at 1.18 Å. Its moments are opposed (a broken-symmetry state), so this isn't a true gap between multiplets."}, {"higher_by_eV": {"HSE06": 0.29}, "net_spin_μB": 0, "structure": "One C lies 0.43 Å inwards and 0.10 Å sideways from a site of Se, with 1 N at 1.22 Å and 3 Mo at 2.23 (×2) and 2.26 Å. One N lies 0.56 Å outwards and 0.58 Å sideways from a site of Se, with 1 C at 1.22 Å and 1 Mo at 2.50 Å."}]}], "lowest_neutral_shapes_of_the_search": [{"method": "r²SCAN+rVV10, roughly, in the small cell", "above_the_lowest_eV": 0.0, "net_spin_μB": 1, "structure": "One C lies 0.47 Å inwards and 0.14 Å sideways from a site of Se, with 1 N at 1.22 Å and 3 Mo at 2.20 (×2) and 2.29 Å. One N lies 0.49 Å outwards and 0.60 Å sideways from a site of Se, with 1 C at 1.22 Å and 1 Mo at 2.44 Å."}, {"method": "r²SCAN+rVV10, roughly, in the small cell", "above_the_lowest_eV": 0.29, "net_spin_μB": 1, "structure": "One C lies 0.52 Å inwards and 0.42 Å sideways from a site of Se, with 1 N at 1.22 Å and 3 Mo at 1.99, 2.28 and 2.30 Å. One N lies 0.21 Å outwards and 0.55 Å sideways from a site of Se, with 1 C at 1.22 Å and 2 Mo at 2.39 Å."}, {"method": "r²SCAN+rVV10, roughly, in the small cell", "above_the_lowest_eV": 0.32, "net_spin_μB": 1, "structure": "One C lies 0.59 Å inwards and 0.50 Å sideways from a site of Se, with 1 N at 1.21 Å and 3 Mo at 1.99 and 2.44 (×2) Å. One N lies 0.57 Å sideways from a site of Se, with 1 C at 1.21 Å and 2 Mo at 2.30 Å."}, {"method": "r²SCAN+rVV10, roughly, in the small cell", "above_the_lowest_eV": 0.71, "net_spin_μB": 1, "structure": "One C lies 0.63 Å outwards and 0.48 Å sideways from a site of Se, with 1 N at 1.23 Å and 1 Mo at 2.64 Å. From it, that site's other neighbours are 2 Mo at 3.19 Å. One N lies 0.47 Å inwards and 0.07 Å sideways from a site of Se, with 1 C at 1.23 Å and 3 Mo at 2.22 and 2.24 (×2) Å."}], "run_times": ["r²SCAN+rVV10 single point in our DFT code (48 atoms): 16 s on 4 vCPUs (AMD EPYC).", "r²SCAN+rVV10 rough relaxations of the search, up to eight in turn, in our DFT code, 21 runs (49 atoms): 68 to 8,207 s each on 4 vCPUs (AMD EPYC, AMD EPYC 9755, Intel Xeon).", "relaxations with a learned potential, and not DFT (49 atoms): 8 s on one shared H100.", "relaxations with the learned potential PET-MAD, and not DFT (49 atoms): 79 s on 16 vCPUs (Intel Xeon).", "r²SCAN+rVV10 single point in our DFT code, 5 runs (108 to 109 atoms): 47 to 207 s each on 16 vCPUs (AMD EPYC, Intel Xeon).", "r²SCAN+rVV10 relaxation in our DFT code, 12 runs (109 atoms): 119 to 1,262 s each on 16 vCPUs (AMD EPYC, Intel Xeon).", "HSE06 single point in our DFT code (108 atoms): 20 s on one H200.", "HSE06 relaxation in our DFT code, 7 runs (109 atoms): 15 to 83 s each on one H100.", "HSE06 relaxation in our DFT code, 2 runs (109 atoms): 18 to 25 s each on one H200.", "HSE06 search for a lower electronic state in our DFT code, 3 runs (109 atoms): 62 to 78 s each on one H100.", "r²SCAN+rVV10 search for a lower electronic state in our DFT code, 4 runs (109 atoms): 755 to 2,246 s each on 16 vCPUs (Intel Xeon).", "screened hybrid single point in our DFT code (108 atoms): 43 s on one H200.", "screened hybrid single point with a search for a lower electronic state in our DFT code, 3 runs (109 atoms): 60 to 159 s each on one H100.", "rev-vdW-DF2 single point in our DFT code (108 atoms): 37 s on 16 vCPUs (AMD EPYC).", "rev-vdW-DF2 relaxation with a search for a lower electronic state in our DFT code, 3 runs (109 atoms): 88 to 367 s each on 16 vCPUs (AMD EPYC, Intel Xeon).", "r²SCAN+rVV10 spin–orbit single point in our DFT code (108 atoms): 20 s on one H200.", "r²SCAN+rVV10 spin–orbit single point with a search for a lower electronic state in our DFT code, 3 runs (109 atoms): 27 to 64 s each on one H100."]}